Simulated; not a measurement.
{"formula": "Hf3SnB", "space_group": "Cmcm", "property": "electric field gradients and quadrupole couplings", "method": {"name": "r²SCAN", "program": "dft", "known_error": "In our tests on 74 crystals, 83 quadrupole couplings of various elements lay typically 10% from the measured ones, and within 25% four times in five, though small ones can be far off."}, "notes": ["The gradients are for atoms at rest. Vzz is the tensor's principal value of largest size. A coupling is the size of eQVzz/h, for the isotope's tabulated quadrupole moment Q (Stone, IAEA, INDC(NDS)-0833, 2021). A site's number counts its element's sites in the structure's order.", "Spin–orbit coupling is left out, which can move the gradients at and beside Hf and Sn. In our tests it moved some heavy elements' by next to nothing, and Bi's in Bi₂Se₃ by over half."], "caution": "Some of these results are doubtful; see the notes after them.", "values": {"sites": {"Hf1": {"Vzz_1e21_V_per_m2": 39.3, "asymmetry": 1.0, "isotope": "177Hf", "quadrupole_coupling_size_MHz": 3204, "highest_NQR_line_MHz": 613}, "Hf2": {"Vzz_1e21_V_per_m2": 20.1, "asymmetry": 0.24, "isotope": "177Hf", "quadrupole_coupling_size_MHz": 1638, "highest_NQR_line_MHz": 349}, "Sn": {"Vzz_1e21_V_per_m2": 15.6, "asymmetry": 0.63}, "B": {"Vzz_1e21_V_per_m2": 0.31, "asymmetry": 0.21, "Vzz_axis": "at 77° to its shortest bond (to Hf)", "isotope": "11B", "quadrupole_coupling_size_MHz": 0.3, "highest_NQR_line_MHz": 0.151}}}, "structure": {"cell": {"a": 3.498, "b": 11.694, "c": 9.281}, "sites": [["Hf", "4c", 0, 0.0363, 0.25], ["Hf", "8f", 0, 0.3711, 0.039], ["Sn", "4c", 0, 0.7502, 0.25], ["B", "4a", 0, 0, 0]], "relaxed_in": "r²SCAN", "starting_structure": "a calculated one from the Open Quantum Materials Database"}, "ground_state": {"method": "r²SCAN", "program": "dft", "energy_above_hull_meV_per_atom": 0, "magnetic_order": "none"}, "notes_on_the_results": {"notes": ["By Löwdin's projections, B's p orbital along the axis of Vzz holds 0.94 electrons, and the two across it 0.95 each on average. These counts move charge from anions to cations, so they compare only between sites with like neighbours, and to about 0.03 electron. In our tests an imbalance of under 0.2 electron followed the gradient poorly.", "At Hf1, Hf2 and Sn, a coarser mesh of k-points may change the gradient by up to a quarter, or by 0.04 × 10²¹ V/m² where it is small.", "Where the asymmetry is near 1, Vzz's sign and axis say little."]}, "run_times": {"this_property": ["r²SCAN single point with electric field gradients, 2 runs (10 atoms): 18 s (960 k-points) and 37 s (2,304 k-points) on 16 vCPUs (AMD EPYC).", "r²SCAN single point (10 atoms, 450 k-points): 45 s on 4 vCPUs (AMD EPYC).", "Together these used 18 vCPU-minutes."]}}